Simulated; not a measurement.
{"formula": "AgPdBr4", "space_group": "C2/c", "property": "refractive index and optical absorption", "method": {"name": "r²SCAN+rVV10 by independent particles, moved to HSE06's gap, without excitons, local fields, phonons or spin–orbit coupling", "program": "dft", "known_error": "We have no test on magnets, and in our tests on 54 other crystals with direct gaps over 1.2 eV, it missed the refractive index measured below the gap by 3% on average."}, "notes": ["The onsets share the error of HSE06's gap. In our one test on a magnet of a 4d or 5d metal HSE06's gap was about 2 eV wider than the measured one, and in 44 magnetic insulators of 3d metals it missed by 0.7 eV on average.", "Coordinates of k are in the reciprocal axes of the conventional cell.", "The remaining notes are on the crystal's structure and ground state.", "Without a U, the gap in r²SCAN+rVV10 of a compound with moments on an open d shell can be several times too narrow.", "r²SCAN+rVV10 can choose the wrong magnetic order, or give one to a crystal that really has none."], "caution": "Some of these results are doubtful; see the notes after them.", "values": {"refractive_index_at_long_wavelengths": 3.06, "electronic_permittivity": 9.38, "refractive_index_at_589_nm": 2.45, "refractive_index_at_589_nm_by_polarisation": {"at 15° from c": 1.77, "at 48° from a": 2.72, "along b": 3.02}, "birefringence_at_long_wavelengths": 0.335, "birefringence_at_589_nm": 1.248, "abbe_number": null, "onset_of_direct_absorption_at_1_per_μm_eV": 1.16, "onset_above_band_gap_eV": 0.2, "onset_of_direct_absorption_at_10_per_μm_eV": 1.31, "direct_absorption_at_589_nm_per_μm": 21, "efficiency_of_an_ideal_solar_cell_0.5_μm_thick_by_direct_absorption_percent": 26.0}, "structure": {"cell": {"a": 15.851, "b": 3.878, "c": 11.953, "beta": 122.6}, "sites": [["Ag", "4e", 0, 0.2188, 0.25], ["Pd", "4c", 0.25, 0.25, 0], ["Br", "8f", 0.0779, 0.2562, 0.9576], ["Br", "8f", 0.2012, 0.2965, 0.3269]], "relaxed_in": "r²SCAN+rVV10", "starting_structure": "a calculated one from the Alexandria database"}, "ground_state": {"method": "r²SCAN+rVV10", "program": "dft", "energy_above_hull_meV_per_atom": 28, "magnetic_order": "antiferromagnetic"}, "notes_on_the_results": {"notes": ["Every transition is moved up by 0.77 eV, which makes the least direct gap 1.11 eV, as in HSE06. The band gap in HSE06 is 0.96 eV, and without phonons nothing is absorbed between the two.", "The transition across r²SCAN+rVV10's least direct gap, at a point near k = (0.94, 0.19, −0.57), is forbidden or nearly so: its Kane energy 2|p|²/m is under 0.01 eV. No transition at that point up to 3.0 eV higher has a mean Kane energy of 1 eV.", "The polarisations' onsets lie close together: their spread, from where one reaches 1 per μm to where all do, is 0.03 eV.", "Up to 8 eV, the mean ε₂, smoothed by 0.1 eV, has peaks of 12 at 1.6 eV and 4.2 at 7.4 eV.", "Light of 589 nm lies above the direct gap, so the index there is the real part of a complex one, which we haven't tested and which can change fast with the wavelength. The mean index doesn't rise from 656 nm to 486, where it is 2.89 and 2.41, so it has no Abbe number.", "Sunlight (AM1.5G) offers 50.4 mA/cm² above the band gap of 0.96 eV, of which a film 500 nm thick on a mirror, with no reflection at its front, absorbs 42.3 by direct transitions. With only the radiative loss of a perfect absorber with that gap, a film's efficiency would be 26.0%. That is as uncertain as the absorption near the edge.", "The shift exceeds the gap that it corrects, so the strength of the absorption near the edge is uncertain. Where that absorption is strong, the index is uncertain too, even at long wavelengths. In a magnet one shift for all transitions is crude, and those within an ion's own shell, which colour many such crystals, are missing. Local fields would lower the index and the absorption most for light polarised perpendicular to its layers. In our tests on four layered semiconductors, that index less the one within the layers was 0.2 to 0.6 too high, so a large birefringence may be half the real one, and a small one many times too small or of the wrong sign.", "The remaining notes are on the crystal's structure and ground state.", "The crystal's relaxation began in space group P-1 with 12 atoms in the primitive cell, and ended within 0.03 Å of the higher symmetry of space group C2/c."]}, "run_times": {"this_property": ["HSE06 single point with band energies, 2 runs (12 atoms, 24 k-points, bands at 11 k-points, spin-polarised): 31 to 73 s each on 16 vCPUs.", "PBEsol+U single point, 6 runs (12 atoms, 8 k-points, spin-polarised): 7 to 12 s each on 4 vCPUs (Intel Xeon), summing to 52 s.", "PBEsol+U search for the lowest filling of the orbitals (12 atoms, 8 k-points, spin-polarised, light settings): 12 s on 4 vCPUs (Intel Xeon).", "r²SCAN+rVV10 single point with independent-particle optics (12 atoms, 140 k-points, 70-point k-mesh for the optics, 132 bands, k·p interpolation between the k-points, spin-polarised): 74 s on 16 vCPUs (Intel Xeon).", "r²SCAN+rVV10 single point with independent-particle optics (12 atoms, 140 k-points, 1 k-point for the optics, 26 empty bands, spin-polarised): 80 s on 16 vCPUs (Intel Xeon).", "Together these used 73 vCPU-minutes."]}}